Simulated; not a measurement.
{"film": "amorphous In–Ga oxide (In:Ga = 1:2)", "defect": "one added H", "method": "Plane-wave PAW DFT in VASP 6.6.1, with the potentials In_d, Ga_d_GW, Zn, O and H, at 450 eV, in a periodic amorphous cell of about 72 metal atoms, made self-consistent at the one k-point (¼, ¼, ¼). Each run begins with a rough one in PBEsol, which in a charged cell gives a BRMIX warning, as it starts from neutral atoms. Every run is a single point at a structure that r²SCAN relaxed in our DFT code, in a cell that a learned potential had quenched. A defect's structure is a minimum from a search about one site. It needn't be the lowest there, nor its charge the stable one. The cell has one defect for about 100 O, and a uniform background cancels any charge. Its O are matched to the perfect film's by the least movement, which also names any vacant site, and a distance from the defect is from the nearest of that site and its H. r²SCAN and LAK are meta-GGAs, and HSE06 is a screened hybrid. A quadrupole coupling, as NMR sees it, is C_Q = eQV_zz/h, where V_zz is the largest principal value in size of the electric field gradient at the nucleus, with the atoms at rest and no spin. η is that tensor's asymmetry, from 0 to 1, and near 1 the sign of C_Q means little. Q is 2.85783 for ²H, −25.58 for ¹⁷O, 772 for ¹¹⁵In, 107 for ⁷¹Ga and 122 for ⁶⁷Zn, in mb (Pyykkö, Mol. Phys. 116, 1328, 2018), the last good to 8%. The cores are frozen, so their polarisation is left out. The atoms described are any H, any hydroxyl's O, the nearest metal to any H on metal and, where electrons are trapped, the nearby metal or pair of metals whose spheres gain most s electrons in r²SCAN. Beside an H, those must also match the metals that hold the electrons in our DFT code. If that leaves no O or no metal, the most changed one is added, which is that within 4 Å whose 1s level the defect moves most, up or down. In, Ga and Zn count as bonded to O within 2.65, 2.35 and 2.5 Å, and to H within 2.45, 2.2 and 2.25, and H to O within 1.3.", "film's_making": "The film is modelled by 8 cubic, periodic and stoichiometric cells of 180 atoms, with no surface and no hydrogen of their own. A learned potential cooled each from a melt, at 10 K/ps from 1,900 to 700 K, at no pressure. r²SCAN relaxed the cells to zero pressure, though a cube keeps a shear stress of about 1 GPa, and aged them: it put a vacancy (neutral, and +2) or a proton at each O, or a hydride beside each metal atom, relaxed, undid that and relaxed again, and kept any form that was over 0.04 eV lower with no O–O or metal–metal bond. A wider search can still find lower ones. A sputtered or ALD film isn't made so, and its structure may differ.", "known_errors": "Against PySCF's r²SCAN with all electrons in 11 small molecules, the gradients at In, Ga and Zn were on average 10 to 12% too small with the usual potentials, and 2 to 4% with semicore ones, which free the next s and p shells. With either they were about 4% too small at O, and 3% too large at H. In four cells of amorphous InGaZnO₄, semicore potentials raised In's by 10%, Ga's by 9% and Zn's by 4%. No value here is corrected for that. In five defects' cells with the usual potentials, a cutoff of 600 eV or four k-points moved an element's in r²SCAN by under 1% on average. No larger cell was tried, and no second code has repeated a film.", "lab_check": "Against seven measured couplings of Zn, Ga and O in crystalline oxides and hydroxides, r²SCAN's median miss was 20%, which misses our bar of 15%, LAK's 20% and HSE06's 18%. r²SCAN's were 20 to 26% too small at three Ga, 43% at the one Zn, and up to 17% too large at three O. With semicore potentials, which we tried afterwards, its median miss was 18%. We found none at In or H, or in a film.", "series": "Quadrupole couplings: added H atoms in amorphous In–Ga oxide (In:Ga = 1:2)", "cell": {"name": "cell 5, site 87", "atoms_with_no_defect": "In24 Ga48 O108", "side_Å": 13.04, "film's_density_g/cm³": 5.82}, "charge": "−1", "hydrogen_is": "a hydroxyl", "atoms_within_4_Å_of_the_defect_or_described_below,_by_their_numbers_in_this_cell,_xyz_in_Å": "H 180: 0.00 0.00 0.00; O 165: -0.37 0.90 0.03; O 131: 1.45 -1.31 -0.40; O 161: -1.73 -1.77 -0.25; Ga 59: 0.03 -2.49 -0.11; Ga 60: -2.06 1.47 0.52; O 154: 1.59 0.44 2.05; In 12: 0.32 2.05 -1.78; O 176: 1.36 0.41 -2.54; O 72: -2.15 0.59 2.13; In 0: -0.23 0.78 3.06; Ga 37: 2.76 -0.35 -1.56; O 86: 0.52 -2.69 1.68; In 15: 2.39 -1.62 1.52; O 87: 1.35 3.15 -0.05; O 179: -1.58 3.24 0.60; O 94: 3.43 1.13 -0.59; In 13: 2.83 2.07 1.20; In 2: -2.58 -1.78 -2.23; Ga 56: -3.08 -2.22 0.98; In 19: -2.34 2.03 -2.73", "about_this_form": ["Its H is bonded as at charge +1, and metals nearby trap the two further electrons. Except in Ga-rich films with no In, such forms nearly always lie over their site's form at +1 in HSE06, even with the Fermi level at the conduction edge."], "nuclei": [{"nucleus": "²H of atom 180", "is": "a hydroxyl's H", "neighbours_(and_how_many_O_each_metal_has)": "nearest O at 0.973 and 1.99 Å; its O has Ga at 1.85 Å (4 O), In at 2.25 Å (4 O)", "C_Q_MHz": {"r²SCAN": 0.272, "LAK": 0.272, "HSE06": 0.274}, "η": {"r²SCAN": 0.05, "LAK": 0.05, "HSE06": 0.05}}, {"nucleus": "¹⁷O of atom 165", "is": "a hydroxyl's O", "neighbours_(and_how_many_O_each_metal_has)": "Ga at 1.85 Å (4 O), In at 2.25 Å (4 O); H at 0.973 Å", "from_the_defect_Å": 0.97, "in_the_perfect_film": "Ga at 1.84 Å (4 O), In at 2.09 Å (5 O), In at 2.17 Å (5 O)", "moved_from_there_Å": 1.46, "in_the_perfect_film_in_r²SCAN": {"C_Q_MHz": 5.06, "η": 0.53}, "C_Q_MHz": {"r²SCAN": -6.43, "LAK": -6.55, "HSE06": -6.56}, "η": {"r²SCAN": 0.82, "LAK": 0.77, "HSE06": 0.85}}, {"nucleus": "¹¹⁵In of atom 19", "is": "a metal with a share of the trapped electrons", "neighbours": "O at 2.11, 2.23, 2.27 and 2.30 Å; nearest metal In at 2.82 Å", "from_the_defect_Å": 4.13, "in_the_perfect_film": "O at 2.10, 2.12, 2.15, 2.16 and 2.17 Å; nearest metal Ga at 3.17 Å", "moved_from_there_Å": 0.16, "s_electrons_gained_in_r²SCAN": 0.15, "in_the_perfect_film_in_r²SCAN": {"C_Q_MHz": 185, "η": 0.62}, "C_Q_MHz": {"r²SCAN": -339, "LAK": -350, "HSE06": -361}, "η": {"r²SCAN": 0.54, "LAK": 0.51, "HSE06": 0.52}}, {"nucleus": "¹¹⁵In of atom 12", "is": "a metal with a share of the trapped electrons", "neighbours": "O at 2.09, 2.12, 2.25 and 2.30 Å; nearest metal In at 2.82 Å", "from_the_defect_Å": 2.74, "in_the_perfect_film": "O at 2.01, 2.08, 2.09, 2.12 and 2.56 Å; nearest metal Ga at 3.06 Å", "moved_from_there_Å": 0.6, "s_electrons_gained_in_r²SCAN": 0.09, "in_the_perfect_film_in_r²SCAN": {"C_Q_MHz": 390, "η": 0.41}, "C_Q_MHz": {"r²SCAN": 186, "LAK": 192, "HSE06": 198}, "η": {"r²SCAN": 0.87, "LAK": 0.96, "HSE06": 0.92}}], "other_atoms_within_4_Å": {"columns": "the atom (and its neighbours), its distance from the defect in Å, C_Q in MHz in the perfect film in r²SCAN, the same here in r²SCAN, LAK and HSE06, and η here in r²SCAN", "rows": ["O 131 (InGa2) 1.99 -5.10 -4.99 -4.76 -5.12 0.74", "O 161 (InGa2) 2.49 5.19 5.08 4.74 5.29 0.34", "Ga 59 (4 O) 2.50 16.2 -18.4 -18.3 -19.1 0.57", "Ga 60 (4 O) 2.59 -16.2 17.1 17.2 17.9 0.12", "O 154 (In4) 2.63 -3.09 -3.15 -3.00 -3.25 0.55", "O 176 (In2Ga) 2.91 6.04 5.94 5.48 6.22 0.12", "O 72 (InGa2) 3.08 6.06 5.54 5.18 5.76 0.20", "In 0 (5 O) 3.16 198 241 238 253 0.55", "Ga 37 (5 O) 3.19 -13.8 14.4 14.5 14.8 0.50", "O 86 (InGa2) 3.22 4.88 4.87 4.52 5.10 0.89", "In 15 (6 O) 3.26 -133 -103 -101 -107 0.66", "O 87 (In2Ga2) 3.43 -2.03 -2.57 -2.46 -2.66 0.50", "O 179 (Ga3) 3.65 4.81 4.84 4.52 5.06 0.69", "O 94 (In2Ga, was In3Ga) 3.66 3.45 5.46 5.15 5.70 0.30", "In 13 (6 O) 3.70 -142 -129 -128 -139 0.37", "In 2 (5 O) 3.85 -89 -106 -106 -109 0.96", "Ga 56 (5 O) 3.92 -19.0 -17.5 -17.7 -18.2 0.44"]}, "run_times": ["r²SCAN ground state, with core levels and field gradients, in VASP, 2 runs (180 to 181 atoms): 520 to 662 s each on 16 vCPUs (Intel Xeon).", "LAK ground state, with core levels and field gradients, in VASP (181 atoms): 886 s on 16 vCPUs (Intel Xeon).", "HSE06 ground state, with core levels and field gradients, in VASP (181 atoms): 4,860 s on 16 vCPUs (AMD EPYC)."]}